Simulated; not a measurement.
{"formula": "LaEu2TaO6", "space_group": "C2/m", "property": "relaxed structure and formation energy", "method": {"name": "r²SCAN", "program": "dft", "known_error": "On oxides and halides in our tests, it missed measured formation enthalpies by 0.07 eV per atom and volumes by 1% on average. Its competing phases and elements may have used any of our builds. Put on one zero, their energies agreed within 0.13 meV per atom in nine of ten, but about one magnetic run in fifty ended in another state."}, "notes": ["A learned potential took the relaxation's first steps, and DFT finished it. No distortion of lower symmetry was looked for, except any that an order of spins or orbitals brings, so the crystal may be unstable against one.", "The values with spin–orbit coupling rest on a further run, with no atom moved and the spins started along c. All the others leave it out.", "The hull is built from a list of measured and predicted phases of these elements, in the same method. Most of those were relaxed by a learned potential and then loosely by DFT, which in a few left the potential's cell as it was.", "In our tests the cohesive energies of 22 transition metals missed by 0.4 eV per atom on average, and a compound carries its elements' errors in proportion.", "A label such as O1 counts that element's sites, in the structure's order.", "r²SCAN can make the volume of a compound of divalent Eu 5% too small.", "Its two gaps alone don't show whether spin–orbit coupling has inverted the bands.", "With spin–orbit coupling a gap in r²SCAN is usually too narrow, unless the bands are inverted, so it needn't be nearer the real one than the gap without.", "r²SCAN can choose the wrong magnetic order, or give one to a crystal that really has none."], "caution": "Some of these results are doubtful; see the notes after them.", "structure": {"cell": {"a": 10.128, "b": 5.934, "c": 5.993, "beta": 123.63}, "sites": [["La", "2a", 0, 0, 0], ["Eu", "4i", 0.2458, 0, 0.72], ["Ta", "2d", 0, 0.5, 0.5], ["O", "4i", 0.2803, 0, 0.1635], ["O", "8j", 0.0689, 0.265, 0.3461]], "relaxed_in": "r²SCAN", "before_relaxation": {"source": "a calculated one from the Alexandria database", "space_group": "C2/m", "cell": {"a": 10.194, "b": 5.992, "c": 6.008, "beta": 123.62}, "sites": [["La", "2a", 0, 0, 0], ["Eu", "4i", 0.2462, 0, 0.7187], ["Ta", "2d", 0, 0.5, 0.5], ["O", "4i", 0.2795, 0, 0.1616], ["O", "8j", 0.069, 0.2647, 0.3446]]}}, "values": {"formation_energy_eV_per_atom": -3.333, "energy_above_hull_meV_per_atom": 58, "cohesive_energy_eV_per_atom": 6.66, "band_gap_eV": 0.33, "gap_is_direct": false, "least_direct_gap_eV": 0.34, "density_g_per_cm3": 7.97, "volume_Å3_per_atom": 14.99, "magnetic_order": "ferromagnetic", "kind_of_order_is_decided_in_this_method": false, "net_moment_μB_per_formula_unit": 14.0, "formation_energy_with_spin_orbit_eV_per_atom": -3.33, "band_gap_with_spin_orbit_eV": 0.13, "dimensions_of_bonding": 3, "is_polar": false, "nearest_neighbours_Å": {"Ta–O": 2.0, "La–O": 2.38, "Eu–O": 2.48}, "neighbours": {"La": "6 O (4 at 2.38 and 2 at 2.44 Å) [LaO₆ octahedron, angles 83 to 97°]", "Eu": "7 O (5 at 2.48 to 2.54 and 2 at 3.09 Å) [2 more O at 3.37 Å]", "Ta": "6 O (4 at 2.00 and 2 at 2.01 Å) [TaO₆ octahedron]", "O1": "1 Ta at 2.01 Å, 1 La at 2.44 Å and 3 Eu (1 at 2.48 and 2 at 3.09 Å)", "O2": "1 Ta at 2.00 Å, 1 La at 2.38 Å and 2 Eu at 2.50 and 2.54 Å"}, "shortest_distances_of_other_pairs_Å": {"Eu–Ta": 3.48, "La–Eu": 3.59}, "lowest_mixture_of_other_formulas": [{"formula": "Eu3TaO6", "space_group": "R-3", "share_of_atoms": 0.667, "formation_energy_eV_per_atom": -3.33, "structure_is_by_analogy": true}, {"formula": "La3TaO7", "space_group": "Cmcm", "share_of_atoms": 0.22, "formation_energy_eV_per_atom": -3.646, "structure_is_from": "the Materials Project"}, {"formula": "La2O3", "space_group": "P-3m1", "share_of_atoms": 0.1, "formation_energy_eV_per_atom": -3.683, "structure_is_from": "the Materials Project"}, {"formula": "Ta", "space_group": "P-42_1m", "share_of_atoms": 0.013, "formation_energy_eV_per_atom": -0.01, "lies_below_the_elements_reference": true, "structure_is_from": "the Materials Project"}], "energy_above_that_mixture_meV_per_atom": 58}, "notes_on_the_results": {"notes": ["Through its 6 O, La shares edges with 6 Eu, and corners with 2 Eu and 6 Ta. Through its 7 O, Eu shares edges with 3 La, 4 Eu and 3 Ta, and corners with 1 La, 2 Eu and 1 Ta. Through its 6 O, Ta shares edges with 6 Eu, and corners with 6 La and 2 Eu.", "The formation energy is relative to double hcp La, distorted bcc Eu (antiferromagnetic in r²SCAN), bcc Ta and O₂ molecules.", "Another structure of this formula, one built by analogy with a form of Ca₂LaTaO₆, in space group Pc, lies 29 meV per atom below the crystal. That structure has a formation energy of −3.362 eV per atom and 14.7 Å³ per atom, and is listed with 20 atoms in its primitive cell. On its own mesh of k-points, that structure's gap is 0.5 eV in r²SCAN (a full calculation may find another magnetic order, and a gap that differs by about 1 eV).", "The relaxed crystal is itself among the listed phases, one built by analogy with a form of Ba₂LaTaO₆.", "Going by its formulas, the lowest mixture of competing phases holds more trivalent Eu than the crystal does. r²SCAN binds that ion too weakly, and so puts the crystal too low against that mixture.", "The magnetic order is undecided, since the lowest states are too close to rank with confidence.", "The gap depends on the order: in r²SCAN and on the same k-points, another state, with opposed spins and no net moment, has a gap that is 0.13 eV wider.", "The band gap is indirect, from the zone-boundary point k = (0.5, 0.5, 0) to Γ. Both edges of the gap belong to the majority spin. The least direct gap within one spin lies at Γ. r²SCAN puts europium's filled 4f states too high, so the real gap may be much wider than r²SCAN's. Here k is in the reciprocal axes of the conventional cell."]}, "run_times": {"relaxation_and_ground_state": ["The learned potential PET-OMat, first guess at the structure, which DFT may not use (10 atoms): 11 s on 4 vCPUs (AMD EPYC).", "r²SCAN single point, 4 runs (10 atoms, spin-polarised): from 14 s (4×4×4 k-mesh) to 24 s (5×5×5 k-mesh, light settings) on 4 vCPUs (Intel Xeon), summing to 79 s.", "r²SCAN single point, 14 runs (spin-polarised): from 5 s (20 atoms, 64 k-points, light settings) to 33 s (40 atoms, 32 k-points, light settings) on 16 vCPUs, summing to 3.0 min.", "r²SCAN relaxation (10 atoms, 5×5×5 k-mesh, spin-polarised, 6 steps): 17 s on 16 vCPUs (Intel Xeon).", "r²SCAN single point with band energies, 2 runs (10 atoms, 294 k-points, spin-polarised): 7 s (bands at 27 k-points) and 10 s (bands at 240 k-points) on 16 vCPUs (AMD EPYC).", "r²SCAN single point with band energies (10 atoms, 72 k-points, bands at 16 k-points, spin-polarised): 16 s on 4 vCPUs (Intel Xeon).", "r²SCAN+SOC single point with band energies, 2 runs (10 atoms, 72 k-points): 10 s (with a search for the band edges over many further k-points) and 18 s (bands at 16 k-points) on 16 vCPUs.", "Together these used 71 vCPU-minutes."]}}